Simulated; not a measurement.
{"formula": "Ba2Pt3AuSn4", "space_group": "P-4m2", "property": "optical response and colour of a metal", "method": {"name": "r²SCAN", "program": "dft", "known_error": "In our tests on 21 metals, its reflectance near 633 nm missed the measured one by 4 percentage points in the median, but by 19 to 28 in copper, TiN and AuAl₂, and in an earlier test by 38 in VN."}, "notes": ["The spectrum is that of independent particles, without local fields or spin–orbit coupling. The free electrons' damping isn't calculated, but taken as 0.1 eV. The transitions between bands are smeared by 0.1 eV, and their lifetimes, which would smooth peaks and dips, are left out.", "A reflectance is a flat surface's at normal incidence, and the colour is that of its mirror reflection in daylight. They and ε are means over polarisations. The film is free-standing and has that mean ε, and the sunlight is AM1.5G. The sphere is far smaller than the wavelength, and a value for a range is a mean over photon energy.", "The lowest plasmon is taken as the first energy at which ε₁ rises through zero with an ε₂ under 2, or under 5 if that zero is sharp. The strongest peak of energy loss can lie far higher. Over 8 eV ε₁ often grazes zero, so the plasmon can be many eV wide, and another zero could have counted. Its energy hasn't been tested against measurement."], "structure": {"cell": {"a": 4.822, "c": 10.621}, "sites": [["Ba", "2g", 0, 0.5, 0.2467], ["Pt", "1a", 0, 0, 0], ["Pt", "2g", 0, 0.5, 0.6205], ["Au", "1b", 0.5, 0.5, 0], ["Sn", "1c", 0.5, 0.5, 0.5], ["Sn", "1d", 0, 0, 0.5], ["Sn", "2g", 0, 0.5, 0.8748]], "relaxed_in": "r²SCAN", "starting_structure": "a calculated one from the Alexandria database"}, "values": {"unscreened_plasma_energy_of_free_electrons_eV": 4.24, "least_unscreened_plasma_energy_over_polarisations_eV": 3.15, "polarisation_of_plasmon_and_onset": "across c", "lowest_plasmon_eV": 11.39, "interband_onset_eV": null, "reflectance_percent": {"450 nm": 46, "550 nm": 62, "633 nm": 67, "650 nm": 67}, "permittivity_at_633_nm": {"ε1": -11, "ε2": 16}, "interband_ε2": {"0.5 eV": 47, "0.75 eV": 44, "1 eV": 32, "1.25 eV": 25, "1.5 eV": 24, "2 eV": 15, "3 eV": 5.8, "5 eV": 7.2}, "plasmonic_quality_−ε1/ε2_at_633_nm": 0.7, "colour_CIELAB": {"L*": 83, "a*": -1, "b*": 14, "C*": 15}, "sunlight_absorbed_by_an_opaque_piece_percent": 38, "daylight_through_a_10_nm_film_percent": 35, "width_of_hyperbolic_range_eV": 0.0, "absorption_of_a_small_sphere_in_water_um2_per_um3": {"400 to 700 nm": 29, "700 to 1350 nm": 5.4}, "mean_interband_ε2_from_800_to_2500_nm": 33}, "ground_state": {"method": "r²SCAN", "program": "dft", "energy_above_hull_meV_per_atom": 15, "magnetic_order": "none"}, "notes_on_the_results": {"notes": ["The free electrons' plasma energy is 4.24 eV (4.7 across c and 3.1 along c). The plasmon is given for light polarised across c, where the crystal conducts best. That polarisation's ε₁ first rises through zero at 3.49 eV, but with an ε₂ of 5.5 that is too damped to count as a plasmon. The lowest zero that is sharp, or has little loss, is the plasmon at 11.39 eV.", "Up to 8 eV, the mean ε₂ of the transitions between bands has a local peak of 7.3 at 4.3 eV. For light polarised across c, the ε₂ of the transitions between bands is already over 1 at 0.3 eV, the lowest energy that is looked at, so no onset is given. A clear window, in which it stays under 1 just above the plasmon, is looked for only where the plasmon lies under 5 eV.", "At 633 nm, depending on the polarisation, it reflects 67% across c and 69% along c, a contrast of 2 points.", "The absorption of a small sphere of it in water has no strong, clear peak between 0.5 and 5 eV. The sphere's plasmon needs ε₁ near −3.5 and a small ε₂.", "From 2.83 eV to 3.48 eV, ε₁ is negative for one polarisation and positive for another, and that is the widest of several such stretches. But to count as hyperbolic it has to be larger in size than ε₂ in both, and no such range is 0.05 eV wide. Within that stretch it comes nearest at 3.05 eV, where ε is −2.3 + 6.5i across c and 1.6 + 4.5i along c."]}, "run_times": {"this_property": ["r²SCAN single point with independent-particle optics (10 atoms, 256 k-points, 128-point k-mesh for the optics, 172 bands, k·p interpolation between the k-points): 2.2 min on 4 vCPUs (AMD EPYC)."]}}